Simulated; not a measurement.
{"formula": "Ba2AuScO4", "space_group": "P4/mmm", "property": "elastic stiffness", "method": {"name": "r²SCAN, from the stresses under strains of about 1% with the atoms relaxed, at 0 K", "program": "dft", "known_error": "In our tests of r²SCAN on semiconductors and insulators without moments, the bulk modulus was typically 6% from the measured one (167 crystals), and the shear modulus 4%, mostly too high (57)."}, "notes": ["The constants are the independent ones, in Voigt's notation, with x along a and y in the plane of a and b.", "The first three moduli are a polycrystal's, as Hill's means of Reuss's and Voigt's bounds, and they give the sound speeds and the Debye temperature. The hydrostatic bulk modulus is a single crystal's, in the limit of zero pressure. The minimum conductivity is Cahill's estimate of what vibrations alone would carry in the same solid fully disordered, at high temperature, and isn't the crystal's.", "An elastically stable crystal can still have unstable vibrations.", "The values leave out spin–orbit coupling.", "The remaining notes are on the crystal's structure and ground state.", "In our tests on compounds of Rh, Ir, Pd, Pt or Au with oxygen or a halogen, the gap in r²SCAN was typically 30 to 50% narrower than HSE06's, which may itself be too wide.", "With spin–orbit coupling a gap in r²SCAN is usually too narrow, so it needn't be nearer the real one than the gap without."], "caution": "Some of these results are doubtful; see the notes after them.", "structure": {"cell": {"a": 4.127, "c": 8.333}, "sites": [["Ba", "2g", 0, 0, 0.2758], ["Au", "1c", 0.5, 0.5, 0], ["Sc", "1d", 0.5, 0.5, 0.5], ["O", "2e", 0, 0.5, 0.5], ["O", "2h", 0.5, 0.5, 0.2393]], "relaxed_in": "r²SCAN", "starting_structure": "a calculated one, made by putting other elements into a structure from the Materials Project or the Crystallography Open Database and relaxing it with the learned potential PET-OMat"}, "values": {"bulk_modulus_GPa": 97.3, "shear_modulus_GPa": 36.3, "young_modulus_GPa": 96.8, "poisson_ratio": 0.33, "elastically_stable": true, "elastic_constants_GPa": {"C11": 173, "C12": 54.7, "C13": 50.3, "C33": 224, "C44": 14.5, "C66": 59.8}, "density_g_per_cm3": 6.79, "hydrostatic_bulk_modulus_GPa": 96.7, "bulk_modulus_bounds_GPa": [96.7, 97.8], "shear_modulus_bounds_GPa": [27.2, 45.4], "universal_anisotropy_index": 3.4, "bulk_over_shear_modulus": 2.68, "young_moduli_along_x_y_z_GPa": [150, 150, 202], "linear_compressibilities_along_x_y_z_per_TPa": [3.79, 3.79, 2.76], "longitudinal_sound_speed_km_per_s": 4.63, "transverse_sound_speed_km_per_s": 2.31, "mean_sound_speed_km_per_s": 2.59, "debye_temperature_K": 296, "minimum_lattice_thermal_conductivity_W_per_m_K": 0.76}, "ground_state": {"method": "r²SCAN", "program": "dft", "energy_above_hull_meV_per_atom": 0, "magnetic_order": "none"}, "notes_on_the_results": {"notes": ["The crystal is so anisotropic that its polycrystal's shear modulus, and what follows from that, is only a rough guide."]}, "run_times": {"this_property": ["r²SCAN relaxation in a fixed cell for the elastic constants, 2 runs (8 atoms, 128 k-points, 5 steps): 9 to 10 s each on 16 vCPUs (Intel Xeon).", "r²SCAN relaxation in a fixed cell for the elastic constants, 3 runs (8 atoms, 128 k-points): from 5 s (1 step) to 13 s (4 steps) on 4 vCPUs, summing to 28 s.", "Together these used 6.9 vCPU-minutes."]}}